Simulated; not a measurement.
{"material": "amorphous Al₄₉P₃₀B₂₁ oxide", "family": "silicate glasses and oxynitrides", "design": {"base": "Al", "second": "P", "second_percent": 30, "third": "B", "third_percent": 21, "fourth": null, "fourth_percent": 0, "nitrogen": 0}, "nominal_atomic_percent": {"Al": 17.5, "B": 7.5, "O": 64.29, "P": 10.71}, "method": "One cell of this glass, which learned potentials quenched from the melt and DFT then relaxed. One cell's values scatter about the glass's. Springs kept the hot anions from pairing. So fast a quench leaves more disorder than a real glass has, and the composition may really crystallise or unmix. VASP then calculated the cells in r²SCAN+rVV10 at one k-point, without spin. A learned potential proposes how the ions follow a strain or a field, and directions in which it slides are pinned. That can leave one cell's modulus a fifth too high. The moduli are Voigt's averages, an upper bound. Neighbours are counted within 1.32 times the cation's usual distance to its three nearest anions, and their means are over the cations. The mean bond length averages each kind of bond's median. The formation energy is from the elements' crystals and molecules, with no correction. The electrons' responses are plain r²SCAN's. The spectrum is of independent electrons on a finer mesh, with the empty bands raised by HSE06's shift. Tauc's line is fitted where α is 30,000 to 200,000 per cm, and no gap is given where it ends well below the cells' lowest transitions. The index is at 633 nm, from ε∞ in a finite field, with that spectrum's dispersion.", "check_against_measurements": {"summary": "Against measurements on dense films and bulk glasses of oxides and oxynitrides, this method's mean error, and its root-mean-square error in a change, were: density 1% low and 5% (45 cases); Young's modulus 18% low and 21% (29 cases); index 1% high and 3% (34 cases); dielectric constant κ 3% low and 37% (76 cases); Tauc gap 13% low and 23% (31 cases, and 1 with no value). Over amorphous materials of all sorts, they were 1% high and 2% for 50 bond lengths, and 1% high and 13% for 53 coordination numbers. No formation energy or thermal conductivity was compared.", "properties": {"density": {"bar": "met", "least_change_taken_as_resolved": "12%"}, "Young's modulus": {"bar": "missed, with an error in a change of 21% (23% among films), against a bar of 11% and 64% for predicting no change", "least_change_taken_as_resolved": "26%"}, "refractive index": {"bar": "missed, with an error in a change of 4.1% among films, against a bar of 3.5% and 19% for predicting no change", "least_change_taken_as_resolved": "7%"}, "dielectric constant κ": {"bar": "missed, with an error in a change of 37% (45% among films), against a bar of 15% and 90% for predicting no change", "least_change_taken_as_resolved": "57%"}, "Tauc gap": {"bar": "missed, with an error in a change of 23%, against a bar of 9% and 39% for predicting no change", "least_change_taken_as_resolved": "26%"}, "mean bond length": {"bar": "missed, with an error in a change of 2.7% among films, against a bar of 2% and 22% for predicting no change", "least_change_taken_as_resolved": "4%"}, "mean coordination number": {"bar": "missed, with an error in a change of 13% (15% among films), against a bar of 10% and 69% for predicting no change", "least_change_taken_as_resolved": "17%"}}}, "atoms_in_the_cell": {"Al": 18, "B": 7, "O": 65, "P": 11}, "density_g_per_cm3": 2.542, "youngs_modulus_gpa": 83.831, "mean_coordination": 4.056, "mean_bond_length_angstrom": 1.652, "formation_energy_ev_per_atom": -2.811, "static_dielectric_constant": 4.895, "refractive_index": 1.538, "tauc_gap_ev": 6.94, "bulk_modulus_gpa": 59.589, "shear_modulus_gpa": 33.121, "electronic_dielectric_constant": 2.338, "hse06_gap_between_levels_at_gamma_ev": 6.237, "failures": [], "structure_from_the_learned_potential": {"cubic_cell_side_angstrom": 10.819, "positions_angstrom": {"Al": [[2.673, 9.701, 0.339], [0.368, 0.479, 5.486], [4.242, 6.912, 0.354], [2.517, 0.007, 2.867], [6.833, 6.856, 2.207], [4.644, 10.709, 6.489], [8.233, 9.756, 10.655], [9.995, 1.204, 9.295], [10.551, 4.071, 9.907], [4.97, 7.875, 6.316], [3.151, 5.075, 6.222], [6.902, 3.766, 3.068], [10.078, 8.532, 6.883], [7.093, 0.296, 8.501], [7.091, 10.007, 2.872], [0.146, 8.613, 1.67], [2.511, 9.216, 4.895], [4.504, 8.136, 2.683]], "B": [[0.866, 3.399, 2.522], [2.341, 1.904, 1.09], [2.907, 2.227, 9.664], [5.986, 8.349, 9.385], [4.302, 0.325, 9.164], [9.579, 7.133, 3.337], [4.237, 6.826, 8.387]], "O": [[7.743, 0.062, 6.874], [4.419, 4.811, 5.04], [2.486, 2.74, 0.037], [3.745, 6.534, 7.102], [1.984, 2.272, 8.63], [1.402, 9.795, 1.735], [6.399, 5.391, 3.67], [9.064, 4.617, 10.63], [10.472, 6.258, 4.08], [5.689, 7.846, 10.538], [0.32, 10.68, 9.283], [7.87, 10.136, 4.474], [3.656, 10.152, 9.733], [3.546, 9.435, 3.474], [1.567, 10.657, 4.397], [10.237, 8.383, 8.628], [9.983, 9.087, 0.102], [5.364, 0.959, 5.289], [0.596, 6.943, 1.304], [5.639, 2.749, 3.576], [3.83, 6.343, 9.52], [10.542, 2.427, 10.317], [1.51, 2.263, 2.162], [7.375, 6.191, 0.611], [3.665, 9.203, 6.225], [5.299, 0.076, 8.177], [3.626, 8.447, 1.105], [2.914, 0.673, 1.163], [5.435, 3.973, 7.712], [7.948, 3.97, 7.546], [6.745, 4.429, 9.764], [8.409, 8.522, 6.331], [10.814, 7.027, 6.409], [1.032, 1.884, 6.356], [6.878, 2.099, 8.791], [9.521, 1.977, 7.715], [6.058, 9.32, 6.029], [2.912, 3.46, 6.742], [9.841, 1.375, 4.706], [8.426, 3.216, 3.75], [6.292, 8.463, 2.816], [7.192, 3.821, 1.34], [5.268, 7.848, 8.211], [1.493, 8.694, 10.122], [8.522, 0.321, 9.609], [7.95, 10.134, 1.429], [3.591, 1.339, 3.565], [1.611, 5.421, 5.424], [0.87, 4.587, 1.895], [3.228, 0.932, 6.896], [0.111, 3.378, 3.705], [6.165, 6.476, 5.958], [4.115, 1.659, 9.492], [8.44, 6.609, 2.932], [0.035, 9.952, 6.432], [9.688, 3.668, 5.819], [4.575, 7.202, 4.396], [2.849, 5.83, 1.023], [7.029, 9.301, 9.3], [0.93, 5.243, 10.323], [5.821, 0.397, 2.881], [5.089, 6.565, 1.885], [1.608, 7.763, 4.637], [10.002, 8.395, 3.074], [10.352, 4.31, 8.126]], "P": [[0.156, 9.207, 9.658], [5.418, 5.913, 4.758], [1.376, 5.712, 0.884], [6.621, 3.536, 8.431], [0.724, 6.627, 5.137], [5.083, 1.342, 3.827], [7.566, 9.719, 5.895], [2.335, 2.121, 7.091], [9.699, 2.847, 4.448], [7.633, 4.77, 0.22], [9.407, 3.433, 7.351]]}}, "structure_relaxed_by_dft": {"cubic_cell_side_angstrom": 10.825, "positions_angstrom": {"Al": [[2.674, 9.709, 0.334], [0.372, 0.469, 5.492], [4.237, 6.922, 0.35], [2.52, 0.002, 2.865], [6.837, 6.851, 2.197], [4.645, 10.711, 6.494], [8.236, 9.762, 10.657], [9.996, 1.214, 9.306], [10.562, 4.08, 9.905], [4.974, 7.876, 6.312], [3.151, 5.066, 6.219], [6.913, 3.768, 3.076], [10.077, 8.523, 6.896], [7.1, 0.304, 8.501], [7.097, 9.995, 2.881], [0.131, 8.627, 1.676], [2.513, 9.212, 4.891], [4.506, 8.138, 2.679]], "B": [[0.856, 3.421, 2.53], [2.334, 1.92, 1.096], [2.919, 2.242, 9.677], [5.99, 8.35, 9.382], [4.306, 0.332, 9.168], [9.579, 7.128, 3.336], [4.234, 6.824, 8.39]], "O": [[7.748, 0.057, 6.874], [4.418, 4.819, 5.035], [2.497, 2.764, 0.045], [3.745, 6.527, 7.103], [1.995, 2.273, 8.637], [1.399, 9.797, 1.741], [6.396, 5.388, 3.669], [9.065, 4.631, 10.598], [10.476, 6.262, 4.093], [5.688, 7.852, 10.538], [0.311, 10.695, 9.29], [7.865, 10.123, 4.482], [3.643, 10.169, 9.732], [3.543, 9.431, 3.47], [1.581, 10.666, 4.404], [10.249, 8.398, 8.639], [9.99, 9.109, 0.103], [5.353, 0.952, 5.285], [0.582, 6.963, 1.3], [5.652, 2.738, 3.572], [3.831, 6.339, 9.527], [10.551, 2.437, 10.323], [1.509, 2.285, 2.174], [7.377, 6.194, 0.595], [3.668, 9.204, 6.22], [5.306, 0.077, 8.179], [3.638, 8.463, 1.101], [2.895, 0.678, 1.158], [5.459, 3.987, 7.707], [7.973, 3.981, 7.576], [6.745, 4.393, 9.788], [8.408, 8.521, 6.345], [0.001, 7.027, 6.417], [1.034, 1.865, 6.375], [6.889, 2.1, 8.775], [9.527, 1.98, 7.727], [6.061, 9.322, 6.041], [2.91, 3.451, 6.738], [9.864, 1.376, 4.712], [8.41, 3.192, 3.784], [6.296, 8.455, 2.818], [7.236, 3.838, 1.355], [5.264, 7.85, 8.209], [1.492, 8.712, 10.124], [8.525, 0.326, 9.619], [7.945, 10.129, 1.427], [3.606, 1.332, 3.545], [1.613, 5.422, 5.422], [0.879, 4.617, 1.913], [3.239, 0.934, 6.91], [0.072, 3.397, 3.695], [6.167, 6.481, 5.947], [4.126, 1.667, 9.505], [8.442, 6.595, 2.918], [0.02, 9.945, 6.426], [9.695, 3.653, 5.83], [4.576, 7.204, 4.389], [2.834, 5.87, 1.026], [7.035, 9.305, 9.299], [0.923, 5.252, 10.345], [5.835, 0.385, 2.891], [5.091, 6.562, 1.876], [1.603, 7.763, 4.641], [9.994, 8.398, 3.078], [10.384, 4.309, 8.123]], "P": [[0.157, 9.225, 9.666], [5.418, 5.916, 4.751], [1.366, 5.732, 0.895], [6.636, 3.541, 8.433], [0.725, 6.627, 5.145], [5.093, 1.336, 3.823], [7.569, 9.716, 5.905], [2.337, 2.116, 7.102], [9.696, 2.844, 4.458], [7.646, 4.774, 0.214], [9.425, 3.436, 7.364]]}}, "run_times": ["melt and quench on the learned potential PET-MAD-S 1.6, 6 runs (100 to 101 atoms): 3,226 to 7,491 s each on 4 vCPUs (AMD EPYC, Intel Xeon).", "r²SCAN+rVV10 relaxation in VASP, 6 runs (100 to 101 atoms): 190 to 438 s each on 16 vCPUs (AMD EPYC, Intel Xeon).", "r²SCAN response to a field in VASP, 4 runs (100 to 101 atoms): 837 to 1,371 s each on 16 vCPUs (AMD EPYC, Intel Xeon).", "r²SCAN response to a field in VASP (again, by damped steps, as the Born charges had missed their sum rule), 2 runs (100 to 101 atoms): 1,924 to 2,283 s each on 16 vCPUs (AMD EPYC).", "r²SCAN+rVV10 force constants in VASP, 4 runs (100 to 101 atoms): 411 to 733 s each on 16 vCPUs (AMD EPYC, Intel Xeon).", "r²SCAN+rVV10 elastic constants in VASP, 6 runs (100 to 101 atoms): 605 to 876 s each on 16 vCPUs (AMD EPYC, Intel Xeon).", "HSE06 levels in VASP, 4 runs (100 to 101 atoms): 90 to 136 s each on 16 vCPUs (AMD EPYC, Intel Xeon).", "r²SCAN optical spectrum in VASP, 4 runs (100 to 101 atoms): 399 to 615 s each on 16 vCPUs (AMD EPYC, Intel Xeon)."]}